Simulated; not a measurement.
{"formula": "MnPd4Ag", "space_group": "C2/m", "property": "magnetic ground state among collinear orders", "method": {"name": "r²SCAN", "program": "dft", "known_error": "On metals of V to Ni other than oxides and halides in our tests, it told rightly whether a magnet has a net moment or is an antiferromagnet in 82 of 96, made strong magnets' net moments 14% too large on average, and gave moments to 13 of 22 that have no magnetic order. Its competing phases and elements may have used any of our builds. Put on one zero, their energies agreed within 0.13 meV per atom in nine of ten, but about one magnetic run in fifty ended in another state."}, "notes": ["The moments are spins alone, and a site's is that within a sphere whose radius is about 0.4 of its atom's shortest bond.", "A label such as Pd3 counts that element's sites, in the structure's order.", "Plain r²SCAN's moments in the antiferromagnetic metals that we tested were about right where the measured ones are large, but 1 to 2 μB too high where those are about 2 μB or less. Plain r²SCAN also gives moments, small or large, to many metals that have no magnetic order."], "caution": "Some of these results are doubtful; see the notes after them.", "values": {"magnetic_order": "antiferromagnetic", "kind_of_order_is_decided_in_this_method": false, "net_moment_μB_per_formula_unit": 0.0, "site_moments_μB": {"Mn": [4.25, -4.25], "Pd3": [0.03, -0.03]}, "list_of_orders": [{"order": "the ground state's order (spins opposed in all of the Mn–Mn pairs at 3.79 Å, half at 4.07 Å and all at 4.71 Å)", "energy_meV_per_magnetic_atom": -3.9}, {"order": "spins opposed in all of the Mn–Mn pairs at 3.79 Å, half at 4.07 Å and none at 4.71 Å", "energy_meV_per_magnetic_atom": -2.6}, {"order": "spins opposed in none of the Mn–Mn pairs at 3.79 Å, half at 4.07 Å and all at 4.71 Å", "energy_meV_per_magnetic_atom": -1.7}, {"order": "spins opposed in none of the Mn–Mn pairs at 3.79 Å, half at 4.07 Å and none at 4.71 Å", "energy_meV_per_magnetic_atom": -1.6}, {"order": "parallel spins", "energy_meV_per_magnetic_atom": 0}]}, "structure": {"cell": {"a": 9.502, "b": 5.671, "c": 6.979, "beta": 102.7}, "sites": [["Mn", "4i", 0.1293, 0, 0.3281], ["Pd", "4g", 0, 0.2459, 0], ["Pd", "4i", 0.2501, 0, 0.0045], ["Pd", "8j", 0.1189, 0.2458, 0.6649], ["Ag", "4i", 0.3695, 0, 0.6673]], "relaxed_in": "r²SCAN", "starting_structure": "a calculated one from the Alexandria database"}, "ground_state": {"method": "r²SCAN", "program": "dft", "energy_above_hull_meV_per_atom": 40}, "notes_on_the_results": {"notes": ["By their coarse meshes of k-points, the list's energies can be several meV off.", "The magnetic order is undecided, since the lowest states are too close to rank with confidence. One of them has a net moment of 5.0 μB per formula unit, and the values are for another. Spins are opposed in all of the Mn–Mn pairs at 3.79 Å and in half at 4.08 Å. The spins form (110) layers 1.2 to 3.6 Å apart, two up and two down.", "This is the lowest state found from 12 collinear starts. The list's distances and energies, per Mn, are from rougher runs with fewer k-points, on the structure relaxed from parallel spins. With the two compared states relaxed and with the full k-points, this state lies 2.9 meV per Mn below parallel spins. The list leaves out further states, from +0.6 up."]}}